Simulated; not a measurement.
{"formula": "Ca2Pd4SnSb3", "space_group": "P-4m2", "property": "Bader charges", "method": {"name": "r²SCAN, with Bader's analysis of the density", "program": "our DFT code", "known_error": "In our tests on over 100 crystals, our DFT code's and VASP's mean charges of an element differed by 0.01 e in the median, and by about 0.3 e at most, in perchlorates, where our DFT code's match a calculation with all the electrons."}, "notes": ["Sites are numbered by element in the order of the structure's list, and are given only where an element's atoms differ by 0.05 e or more.", "A Bader charge is not an oxidation state: in a salt it's usually smaller, and in an alloy it also counts how the atoms share the space.", "Our own script averages the atoms' charges, and gives any maximum of the density on a bond between two like atoms of a non-metal or metalloid to those atoms.", "Electrons between the atoms, as in an electride, count as an atom's unless the density has a maximum there.", "The values leave out spin–orbit coupling."], "structure": {"cell": {"a": 4.5, "c": 11.063}, "sites": [["Ca", "2g", 0, 0.5, 0.2348], ["Pd", "1a", 0, 0, 0], ["Pd", "1b", 0.5, 0.5, 0], ["Pd", "2g", 0, 0.5, 0.6349], ["Sn", "1c", 0.5, 0.5, 0.5], ["Sb", "1d", 0, 0, 0.5], ["Sb", "2g", 0, 0.5, 0.8693]], "relaxed_in": "r²SCAN", "starting_structure": "a calculated one from the Alexandria database"}, "values": {"mean_charges_e": {"Ca": 1.46, "Pd": -0.73, "Sn": 0.31, "Sb": -0.1}, "charges_of_unlike_sites_e": {"Pd1": -0.58, "Pd2": -0.57, "Pd3": -0.89, "Sb1": -0.01, "Sb2": -0.15}, "mean_basin_volumes_Å3": {"Ca": 15.2, "Pd": 22.8, "Sn": 23.5, "Sb": 26.3}}, "ground_state": {"method": "r²SCAN", "program": "our DFT code", "energy_above_hull_meV_per_atom": 44, "magnetic_order": "none"}, "run_times": {"this_property": ["Our DFT code, r²SCAN single point with Bader charges (10 atoms, 384 k-points): 48 s on 4 vCPUs (AMD EPYC)."]}}